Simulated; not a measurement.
{"formula": "CaV2O6", "space_group": "C2/c", "property": "electronic permittivity and Born charges", "method": {"name": "HSE06 perturbation theory, with the ions held, on the structure from r²SCAN", "program": "dft", "known_error": "In our tests of HSE06 on 19 crystals without moments, the electronic permittivity was typically 2% from the measured one, and at worst 35% too low."}, "notes": ["The indices and the reflectance, at normal incidence, hold well below the gap and above the vibrations, and the polarisability is by Clausius and Mossotti's relation. A single permittivity is a mean over directions, and the single index and the reflectance follow from the mean electronic permittivity. The principal indices are listed lowest first, and the birefringence is their spread.", "Tensors have x along a and y in the plane of a and b, and a Born tensor is that of the atom at its site's listed position, with a row for each direction of the field. An element's sites are numbered in the structure's order.", "The structure's stability wasn't tested in HSE06.", "The remaining notes are on the crystal's structure and ground state.", "In our tests on thirteen oxides of pentavalent V, the gap in r²SCAN was from 13% narrower than the measured one to 30% wider, and more often wider."], "structure": {"cell": {"a": 10.572, "b": 9.799, "c": 5.902, "beta": 109.81}, "sites": [["Ca", "4e", 0, 0.1074, 0.25], ["V", "8f", 0.2011, 0.4204, 0.2384], ["O", "8f", 0.1311, 0.0672, 0.6533], ["O", "8f", 0.1397, 0.4968, 0.4537], ["O", "8f", 0.1551, 0.2601, 0.2099]], "relaxed_in": "r²SCAN", "starting_structure": "a calculated one from the Alexandria database"}, "values": {"electronic_permittivity": 3.16, "refractive_index": 1.78, "principal_refractive_indices": [1.699, 1.749, 1.882], "birefringence": 0.183, "reflectance_below_the_gap": 0.078, "electronic_polarisability_Å3_per_formula_unit": 14.4, "electronic_permittivity_tensor": [[2.95, 0, -0.19], [0, 3.06, 0], [-0.19, 0, 3.48]], "born_charges_e": [{"site": "Ca", "mean": 2.84, "tensor": [[3.22, 0, 0.44], [0, 2.94, 0], [0.35, 0, 2.36]]}, {"site": "V", "mean": 4.24, "tensor": [[3.5, 0.63, -0.78], [-0.05, 3.77, -0.03], [-0.73, 0.05, 5.44]]}, {"site": "O1", "mean": -1.7, "tensor": [[-2.63, -0.38, -0.75], [-0.3, -0.99, 0.17], [-0.65, 0.03, -1.47]]}, {"site": "O2", "mean": -2.33, "tensor": [[-1.3, 0.72, 1.29], [0.54, -1.31, -1.47], [1.23, -2.11, -4.39]]}, {"site": "O3", "mean": -1.63, "tensor": [[-1.17, -1.1, 0.02], [-0.85, -2.95, -0.1], [-0.03, -0.28, -0.77]]}]}, "ground_state": {"method": "r²SCAN", "program": "dft", "energy_above_hull_meV_per_atom": 7, "magnetic_order": "none"}, "notes_on_the_results": {"notes": ["The remaining notes are on the crystal's structure and ground state.", "The crystal lies 7 meV per atom above another structure of this formula, one from the Materials Project in space group C2/m."]}, "run_times": {"this_property": ["HSE06 single point (18 atoms, 12 k-points): 11 s on 16 vCPUs (AMD EPYC).", "HSE06 DFPT permittivity and Born charges with their ground state (18 atoms, 12 k-points, further k-points of its own for the field's response): 47 s on 16 vCPUs (AMD EPYC).", "Together these used 15 vCPU-minutes."]}}